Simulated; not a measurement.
{"formula": "Mg2ZrZn", "space_group": "P4mm", "property": "electric field gradients and quadrupole couplings", "method": {"name": "r²SCAN", "program": "dft", "known_error": "In our tests on 74 crystals, 83 quadrupole couplings of various elements lay typically 10% from the measured ones, and within 25% four times in five, though small ones can be far off."}, "notes": ["The gradients are for atoms at rest. Vzz is the tensor's principal value of largest size. A coupling is the size of eQVzz/h, for the isotope's tabulated quadrupole moment Q (Stone, IAEA, INDC(NDS)-0833, 2021). A site's number counts its element's sites in the structure's order."], "caution": "Some of these results are doubtful; see the notes after them.", "structure": {"cell": {"a": 3.128, "c": 8.218}, "sites": [["Mg", "1a", 0, 0, 0], ["Mg", "1b", 0.5, 0.5, 0.2789], ["Zr", "1a", 0, 0, 0.5652], ["Zn", "1b", 0.5, 0.5, 0.7873]], "relaxed_in": "r²SCAN", "starting_structure": "a calculated one from the Alexandria database"}, "values": {"sites": {"Mg1": {"Vzz_1e21_V_per_m2": -0.13, "asymmetry": 0.0, "isotope": "25Mg", "quadrupole_coupling_size_MHz": 0.623, "highest_NQR_line_MHz": 0.187}, "Mg2": {"Vzz_1e21_V_per_m2": -0.56, "asymmetry": 0.0, "isotope": "25Mg", "quadrupole_coupling_size_MHz": 2.7, "highest_NQR_line_MHz": 0.81}, "Zr": {"Vzz_1e21_V_per_m2": 3.48, "asymmetry": 0.0, "isotope": "91Zr", "quadrupole_coupling_size_MHz": 14.8, "highest_NQR_line_MHz": 4.45}, "Zn": {"Vzz_1e21_V_per_m2": -0.73, "asymmetry": 0.0, "Vzz_axis": "along c", "isotope": "67Zn", "quadrupole_coupling_size_MHz": 2.15, "highest_NQR_line_MHz": 0.645}}}, "ground_state": {"method": "r²SCAN", "program": "dft", "energy_above_hull_meV_per_atom": 43, "magnetic_order": "none"}, "notes_on_the_results": {"notes": ["At Mg1, Mg2 and Zr, a coarser mesh of k-points may change the gradient by up to a quarter, or by 0.04 × 10²¹ V/m² where it is small."]}, "run_times": {"this_property": ["r²SCAN single point with electric field gradients (4 atoms, 12,500 k-points): 18 s on 16 vCPUs (AMD EPYC).", "r²SCAN single point with electric field gradients (4 atoms, 4,732 k-points): 38 s on 4 vCPUs (AMD EPYC).", "Together these used 7.3 vCPU-minutes."]}}